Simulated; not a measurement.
{"formula": "KNaLaTaO5", "space_group": "P4/nmm", "property": "orbital make-up of the electronic states", "method": {"name": "r²SCAN, with Löwdin's projections of the states", "program": "our DFT code", "known_error": "In our tests on 61 crystals, our DFT code and VASP agreed within 0.05 eV on a centre and 1 point on a share nine times in ten, but another choice of orbitals often changes a share by 10 to 60% of itself, and typically moves a centre by 0.1 eV, or by 0.3 for an early metal's d and 0.7 for a metal's p."}, "notes": ["Our DFT code projects the states on free atoms' orbitals, made orthogonal by Löwdin's method, and our own script averages over energy, so counts and shares are approximate.", "A shell's centre is the mean energy of the middle 80% of its filled states, over all its element's atoms, and its marks are the means around their 10% and 90% points. Its count includes its share of the bonds, so a formally empty shell has one too.", "What a shell has below the lowest energy that is counted, as in the 2s bands of N, O and F, is left out, so its count can be short.", "Energies are from the valence-band top, and states are counted down to −12 eV, or −17 for K 3p. A shell may have gaps between its marks, so its centre is a mean and needn't be a level. Weight in a distant band can pull a mark far out, and the centre too.", "The shares of the highest filled and the lowest empty state are means over any states that are degenerate with them. Those within 0.3 eV can differ, since a flatter band nearby can outweigh that state.", "The rest of the states lies in shells that aren't named, such as most elements' outer s, or in no orbital, as between the atoms. Most metals' empty p shells aren't projected on, so their neighbours' counts and shares take in part of that weight.", "The d shell of La is wide enough to take in part of the neighbours' states, so its weight in the filled states can be too high.", "The f shell of La is empty in the free atom, so its count is mixed in from other states, and its weight in the filled states depends much on the projection.", "r²SCAN puts the empty f levels of La too low, so their share of the lowest empty states can be too high.", "These states are calculated without spin–orbit coupling, which would split Ta 5d.", "The remaining notes are on the crystal's structure and ground state.", "In a wide-gap oxide of Ti, V, Nb, Ta, Mo or W, the gap in r²SCAN is typically 0 to 15% below the measured edge of absorption, by our tests."], "values": {"filled_shells": {"K 3p": {"electrons_per_atom": 6.0, "centre_eV": -12.47, "lower_mark_eV": -12.5, "upper_mark_eV": -12.4}, "La 5d": {"electrons_per_atom": 1.1, "centre_eV": -2.32, "lower_mark_eV": -3.5, "upper_mark_eV": -0.7}, "La 4f": {"electrons_per_atom": 0.2, "centre_eV": -1.11, "lower_mark_eV": -2.8, "upper_mark_eV": -0.1}, "Ta 5d": {"electrons_per_atom": 2.5, "centre_eV": -3.02, "lower_mark_eV": -3.4, "upper_mark_eV": -2.5}, "O 2p": {"electrons_per_atom": 4.9, "centre_eV": -1.72, "lower_mark_eV": -3.2, "upper_mark_eV": -0.4}}, "shares_within_0.3_eV_of_the_valence_band_top_percent": {"O 2p": 93, "La 4f": 2, "La 5d": 1, "the rest": 3}, "shares_within_0.3_eV_of_the_conduction_band_bottom_percent": {"La 5d": 45, "Ta 5d": 16, "O 2p": 15, "La 4f": 4, "the rest": 20}, "shares_of_the_highest_filled_state_percent": {"O 2p": 94, "La 4f": 2, "La 5d": 1, "the rest": 3}, "shares_of_the_lowest_empty_state_percent": {"La 5d": 47, "Ta 5d": 17, "O 2p": 14, "La 4f": 2, "the rest": 20}}, "structure": {"origin_choice": 2, "cell": {"a": 5.801, "c": 8.272}, "sites": [["K", "2a", 0.75, 0.25, 0], ["Na", "2c", 0.25, 0.25, 0.2408], ["La", "2b", 0.75, 0.25, 0.5], ["Ta", "2c", 0.25, 0.25, 0.7463], ["O", "2c", 0.25, 0.25, 0.9684], ["O", "8j", 0.0218, 0.0218, 0.6763]], "relaxed_in": "r²SCAN", "starting_structure": "a calculated one from the Materials Project"}, "ground_state": {"method": "r²SCAN", "program": "our DFT code", "energy_above_hull_meV_per_atom": 0, "magnetic_order": "none"}, "notes_on_the_results": {"notes": ["The highest energy at which K 3p holds most of the states is −12.36 eV, and the next band begins 8.60 eV above that."]}, "run_times": {"this_property": ["Our DFT code, r²SCAN single point with density of states (18 atoms, 75 k-points, 700-point k-mesh for the density of states): 16 s on 16 vCPUs (AMD EPYC)."]}}